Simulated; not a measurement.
{"formula": "MnCuAs", "space_group": "P4/nmm", "property": "electric field gradients and quadrupole couplings", "method": {"name": "r²SCAN", "program": "dft", "known_error": "In our tests on 74 crystals, none a known magnet or with a U, 83 quadrupole couplings lay typically 10% from the measured ones, but small ones can be far off, and in four salts with nearly degenerate d orbitals Fe's Mössbauer splittings were mostly 1.6 to 3 times too large."}, "notes": ["The gradients are for atoms at rest. Vzz is the tensor's principal value of largest size. A coupling is the size of eQVzz/h, for the isotope's tabulated quadrupole moment Q (Stone, IAEA, INDC(NDS)-0833, 2021).", "The gradients are those of the magnetic state, whose order, uneven filling of the orbitals or slight distortion can give a site a gradient or an asymmetry that the structure's symmetry forbids. Where it makes a site's atoms differ, the largest is given. An NQR line leaves out the hyperfine field of that order, which would split it.", "The remaining notes are on the crystal's structure and ground state.", "r²SCAN can give a metal moments that are too large, or that the real one lacks, and can choose the wrong order.", "r²SCAN's large moments on Mn made several metals' volumes over 5% too large in our tests."], "caution": "Some of these results are doubtful; see the notes after them.", "values": {"sites": {"Mn": {"Vzz_1e21_V_per_m2": -1.1, "asymmetry": 0.0, "isotope": "55Mn", "quadrupole_coupling_size_MHz": 8.79, "highest_NQR_line_MHz": 2.64}, "Cu": {"Vzz_1e21_V_per_m2": -0.59, "asymmetry": 0.0, "Vzz_axis": "along c", "isotope": "63Cu", "quadrupole_coupling_size_MHz": 3.12, "highest_NQR_line_MHz": 1.56}, "As": {"Vzz_1e21_V_per_m2": 1.6, "asymmetry": 0.0, "isotope": "75As", "quadrupole_coupling_size_MHz": 12.0, "highest_NQR_line_MHz": 6.0}}}, "structure": {"origin_choice": 2, "cell": {"a": 3.804, "c": 6.266}, "sites": [["Mn", "2c", 0.25, 0.25, 0.3395], ["Cu", "2a", 0.75, 0.25, 0], ["As", "2c", 0.25, 0.25, 0.7376]], "relaxed_in": "r²SCAN", "starting_structure": "a calculated one from the Materials Project"}, "ground_state": {"method": "r²SCAN", "program": "dft", "energy_above_hull_meV_per_atom": 54, "magnetic_order": "antiferromagnetic"}, "notes_on_the_results": {"notes": ["By Löwdin's projections, Cu's d orbitals hold 9.77 electrons, and dxy + dx²−y² − (dxz + dyz)/2 − dz² is +0.02, with z along the axis of Vzz. These counts move charge from anions to cations, so they compare only between sites with like neighbours, and to about 0.03 electron. A positive imbalance makes Vzz more positive, but uneven p orbitals, which aren't counted, often outweigh it.", "At Mn and As, a coarser mesh of k-points may change the gradient by up to a quarter, or by 0.04 × 10²¹ V/m² where it is small."]}, "run_times": {"this_property": ["r²SCAN single point with electric field gradients, 2 runs (6 atoms, spin-polarised): 49 s (2,016 k-points) and 89 s (4,050 k-points) on 16 vCPUs (Intel Xeon).", "r²SCAN single point (6 atoms, 968 k-points, spin-polarised): 72 s on 4 vCPUs (AMD EPYC).", "Together these used 42 vCPU-minutes."]}}